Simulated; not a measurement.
{"formula": "SrV13O18", "space_group": "P1", "property": "orbital make-up of the electronic states", "method": {"name": "r²SCAN+U (U = 1 eV on V), with Löwdin's projections of the states", "program": "our DFT code", "known_error": "In our tests on eleven compounds of Cr to Ni, VASP's U, which acts on other orbitals than our DFT code's, gave the d states 1 to 9 points more of the valence edge, in one made the lowest empty state another band's, and moved the d states' centre up by up to 0.4 eV and the anion's p down by up to 0.6 in the five where those were compared, while another choice of orbitals often changes a share by 10 to 60% of itself."}, "notes": ["Our DFT code projects the states on free atoms' orbitals, made orthogonal by Löwdin's method, and our own script averages over energy, so counts and shares are approximate.", "A shell's centre is the mean energy of the middle 80% of its filled states, over all its element's atoms, and its marks are the means around their 10% and 90% points. Its count includes its share of the bonds, so a formally empty shell has one too.", "What a shell has below the lowest energy that is counted, as in the 2s bands of N, O and F, is left out, so its count can be short.", "Energies are from the valence-band top, and states are counted down to −12 eV. A shell may have gaps between its marks, so its centre is a mean and needn't be a level. Weight in a distant band can pull a mark far out, and the centre too.", "The U lowers the filled states of the shell that it acts on and raises the empty ones, so these figures depend on its size.", "The shares of the highest filled and the lowest empty state are means over any states that are degenerate with them. Those within 0.3 eV can differ, since a flatter band nearby can outweigh that state.", "The rest of the states lies in shells that aren't named, such as most elements' outer s, or in no orbital, as between the atoms. Most metals' empty p shells aren't projected on, so their neighbours' counts and shares take in part of that weight.", "The empty d shell of Sr is projected on for the shares, and not for the counts.", "The d shell of Sr is wide enough to take in part of the neighbours' states, so its weight in the filled states can be too high.", "The remaining notes are on the crystal's structure and ground state.", "In our tests on oxides, the gap in r²SCAN with a U missed measured ones by 0.5 eV on average, and was about as often too wide as too narrow.", "r²SCAN+U can choose the wrong magnetic order, or give one to a crystal that really has none.", "With a U, an order of the d orbitals can distort a crystal far more than it really does."], "caution": "The crystal's structure or ground state is in some doubt; see the notes after the results.", "values": {"filled_shells": {"V 3d": {"electrons_per_atom": 3.3, "centre_eV": -2.46, "lower_mark_eV": -6.4, "upper_mark_eV": -0.3}, "O 2p": {"electrons_per_atom": 5.1, "centre_eV": -5.26, "lower_mark_eV": -6.9, "upper_mark_eV": -3.3}}, "shares_within_0.3_eV_of_the_valence_band_top_percent": {"V 3d": 83, "O 2p": 15, "the rest": 1}, "shares_within_0.3_eV_of_the_conduction_band_bottom_percent": {"V 3d": 88, "O 2p": 11, "the rest": 1}, "shares_of_the_highest_filled_state_percent": {"V 3d": 84, "O 2p": 15, "the rest": 1}, "shares_of_the_lowest_empty_state_percent": {"V 3d": 88, "O 2p": 11, "the rest": 1}}, "structure": {"cell": {"a": 7.179, "b": 7.767, "c": 7.77, "alpha": 111.02, "beta": 107.81, "gamma": 107.75}, "sites": [["Sr", "1a", 0, 0, 0], ["V", "1a", 0.0894, 0.51, 0.2054], ["V", "1a", 0.1361, 0.1824, 0.6928], ["V", "1a", 0.2543, 0.5763, 0.6575], ["V", "1a", 0.3608, 0.9481, 0.5971], ["V", "1a", 0.4103, 0.6282, 0.063], ["V", "1a", 0.45, 0.3122, 0.5231], ["V", "1a", 0.516, 0.0026, 0.0129], ["V", "1a", 0.5785, 0.6717, 0.5002], ["V", "1a", 0.6165, 0.3571, 0.9593], ["V", "1a", 0.6727, 0.0463, 0.4326], ["V", "1a", 0.7902, 0.4242, 0.3832], ["V", "1a", 0.8927, 0.7987, 0.3231], ["V", "1a", 0.9397, 0.4815, 0.8231], ["O", "1a", 0.0736, 0.6715, 0.4744], ["O", "1a", 0.1192, 0.3592, 0.9521], ["O", "1a", 0.1769, 0.0427, 0.4338], ["O", "1a", 0.2338, 0.7396, 0.9133], ["O", "1a", 0.2777, 0.433, 0.3894], ["O", "1a", 0.3294, 0.0912, 0.8521], ["O", "1a", 0.4023, 0.7843, 0.344], ["O", "1a", 0.4137, 0.4508, 0.7929], ["O", "1a", 0.5191, 0.1736, 0.2869], ["O", "1a", 0.5295, 0.8353, 0.7448], ["O", "1a", 0.6177, 0.5426, 0.2331], ["O", "1a", 0.6348, 0.2094, 0.6827], ["O", "1a", 0.6959, 0.902, 0.1775], ["O", "1a", 0.7566, 0.5627, 0.638], ["O", "1a", 0.8025, 0.2572, 0.1209], ["O", "1a", 0.8467, 0.925, 0.5754], ["O", "1a", 0.9043, 0.6285, 0.0694], ["O", "1a", 0.9547, 0.3127, 0.5569]], "relaxed_in": "r²SCAN+U (U = 1 eV on V)", "starting_structure": "a calculated one from the Materials Project"}, "ground_state": {"method": "r²SCAN+U", "program": "our DFT code", "energy_above_hull_meV_per_atom": 3, "magnetic_order": "antiferromagnetic"}, "notes_on_the_results": {"notes": ["The remaining notes are on the crystal's structure and ground state.", "The crystal's relaxation began in space group R-3 with 32 atoms in the primitive cell, and didn't keep that symmetry.", "The electrons with a U may settle in several states, and this is the lowest that a search found in this cell."]}, "run_times": {"this_property": ["Our DFT code, r²SCAN+U single point with density of states, 2 runs (64 atoms, 48 k-points, 320-point k-mesh for the density of states, spin-polarised): 48 to 50 min each on 16 vCPUs (AMD EPYC).", "Of these, the runs added for the analysis of the shells (methods run: r²SCAN+U) used 13 vCPU-hours.", "Of these, the runs added for the analysis of the band edges (methods run: r²SCAN+U) used 13 vCPU-hours.", "A calculation may also rest on runs that weren't added for it."]}}